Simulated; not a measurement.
{"formula": "Li4MnFe3O8", "space_group": "C2/m", "property": "band gap", "method": {"name": "HSE06, without phonons or spin–orbit coupling", "program": "dft", "known_error": "In our tests on 44 magnetic insulators of 3d metals, HSE06 missed the measured gap, mostly an edge of absorption, by 0.7 eV on average, and was usually too wide."}, "notes": ["The remaining notes are on the crystal's structure and ground state.", "r²SCAN+U can choose the wrong magnetic order, or give one to a crystal that really has none."], "structure": {"cell": {"a": 10.353, "b": 5.839, "c": 5.858, "beta": 124.31}, "sites": [["Li", "2a", 0, 0, 0], ["Li", "2b", 0, 0.5, 0], ["Li", "4f", 0.25, 0.25, 0.5], ["Mn", "2c", 0, 0, 0.5], ["Fe", "2d", 0, 0.5, 0.5], ["Fe", "4e", 0.25, 0.25, 0], ["O", "4i", 0.2577, 0, 0.7735], ["O", "4i", 0.2603, 0, 0.2517], ["O", "8j", 0.0078, 0.2401, 0.7386]], "relaxed_in": "r²SCAN+U (U = 1.7 eV on Mn and 2.5 eV on Fe)", "starting_structure": "a calculated one from the Materials Project"}, "values": {"band_gap_eV": 2.22, "gap_type": null, "least_direct_gap_eV": null, "sizes_of_the_largest_moments_within_atomic_spheres_μB": {"Fe": 4.03, "Mn": 3.35, "O": 0.32}}, "ground_state": {"method": "r²SCAN+U", "program": "dft", "energy_above_hull_meV_per_atom": 33, "band_gap_eV": 1.17, "magnetic_order": "antiferromagnetic"}, "notes_on_the_results": {"notes": ["Whether the gap is direct is left open, since the calculated cell, of 32 atoms, is nearly 8 copies of a smaller one, whose bands it folds together."]}, "run_times": {"this_property": ["HSE06 single point with band energies (32 atoms, 24 k-points, bands at 4 k-points, spin-polarised): 69 s on 16 vCPUs (Intel Xeon 6975P-C)."]}}